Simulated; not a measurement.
{"formula": "MnPd9Pt2", "space_group": "P4/mmm", "property": "magnetic ground state among collinear orders", "method": {"name": "r²SCAN", "program": "dft", "known_error": "On metals of V to Ni other than oxides and halides in our tests, it told rightly whether a magnet has a net moment or is an antiferromagnet in 82 of 96, made strong magnets' net moments 14% too large on average, and gave moments to 13 of 22 that have no magnetic order. Its competing phases and elements may have used any of our builds. Put on one zero, their energies agreed within 0.13 meV per atom in nine of ten, but about one magnetic run in fifty ended in another state."}, "notes": ["The moments are spins alone, and a site's is that within a sphere whose radius is about 0.4 of its atom's shortest bond.", "A label such as Pd1 counts that element's sites, in the structure's order.", "The values with spin–orbit coupling rest on a further run, with no atom moved and the spins started along c. All the others leave it out.", "Moments that are too large can reverse the polarisation's sign, as they do in iron.", "In our tests r²SCAN made most magnetic metals' net moments too large, a few by over half. A weak moment can be several times too large, and even a large one may not be real."], "caution": "Some of these results are doubtful; see the notes after them.", "structure": {"cell": {"a": 3.89, "c": 11.867}, "sites": [["Mn", "1a", 0, 0, 0], ["Pd", "1c", 0.5, 0.5, 0], ["Pd", "2e", 0, 0.5, 0.5], ["Pd", "2h", 0.5, 0.5, 0.3302], ["Pd", "4i", 0, 0.5, 0.1642], ["Pt", "2g", 0, 0, 0.3358]], "relaxed_in": "r²SCAN", "starting_structure": "a calculated one from the Alexandria database"}, "values": {"magnetic_order": "ferromagnetic", "kind_of_order_is_decided_in_this_method": true, "net_moment_μB_per_formula_unit": 7.76, "magnetisation_T": 0.5, "site_moments_μB": {"Mn": 4.18, "Pd1": 0.35, "Pd2": 0.39, "Pd3": 0.27, "Pd4": 0.32, "Pt": 0.37}, "spin_polarisation_at_fermi_level_percent": -34, "with_spin_orbit": {"sizes_of_spin_moments_μB": {"Mn": 4.18, "Pd": {"from": 0.2, "to": 0.33}, "Pt": 0.22}, "net_spin_moment_μB_per_formula_unit": 6.92}, "without_it_on_the_same_k_points": {"sizes_of_spin_moments_μB": {"Mn": 4.19, "Pd": {"from": 0.29, "to": 0.44}, "Pt": 0.4}, "net_spin_moment_μB_per_formula_unit": 8.11}, "list_of_orders": [{"order": "parallel spins", "energy_meV_per_magnetic_atom": 0}, {"order": "spins opposed in none of the Mn–Mn pairs at 3.90 Å and half at 11.83 Å", "energy_meV_per_magnetic_atom": 25}, {"order": "spins opposed in none of the Mn–Mn pairs at 3.90 Å and all at 11.83 Å", "energy_meV_per_magnetic_atom": 43}, {"order": "spins opposed in half of the Mn–Mn pairs at 3.90 Å and none at 11.83 Å", "energy_meV_per_magnetic_atom": 61}, {"order": "spins opposed in all of the Mn–Mn pairs at 3.90 Å and none at 11.83 Å", "energy_meV_per_magnetic_atom": 76}]}, "ground_state": {"method": "r²SCAN", "program": "dft", "energy_above_hull_meV_per_atom": 19}, "notes_on_the_results": {"notes": ["By their coarse meshes of k-points, the list's energies can be several meV off.", "The polarisation is averaged over about 0.1 eV, and is negative since it favours the minority spin.", "This is the lowest state found from eight collinear starts. The list's distances and energies, per Mn, are from rougher runs with fewer k-points, on the structure relaxed from parallel spins. With the two compared states relaxed and with the full k-points, the best other state of short period (spins opposed in none of the pairs at 3.90 Å and all at 11.83 Å) lies 35 meV per Mn higher. An order that turns over less often, as with two layers up and two down, or unevenly, as with one spin in four, lies closer to parallel spins, at +20 meV per Mn with the full k-points, but isn't counted as the best other state. The list leaves out further states, from +62 up."]}}